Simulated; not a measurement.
{"material": "amorphous Si₇₀Y₁₆B₁₄ oxide", "nominal_atomic_percent": {"B": 4.91, "O": 64.91, "Si": 24.56, "Y": 5.61}, "how_its_cells_were_made": "The learned potential PET-MAD-S 1.6 cooled 6 melts of about 98 atoms (starting temperature 4200 to 4500 K) at 110 to 120 K/ps, with its pressure corrected to DFT's, to 45% of their starting temperature, and then to 300 K in a few ps. VASP, in r²SCAN+rVV10 without spin, then relaxed each glass's atoms and volume at 0 K. Springs kept the hot anions from pairing. So fast a quench leaves more disorder than a real glass has, and the composition may really crystallise or unmix.", "caution": "Some of these results are doubtful; see the notes after them.", "cell": "Number 6 of 6. One cell's values scatter about the glass's.", "atoms_in_the_cell": {"B": 5, "O": 65, "Si": 25, "Y": 5}, "structure": {"method": "A learned potential's quench, last relaxed in r²SCAN+rVV10 by our DFT code.", "cubic_cell_side_angstrom": 11.05, "positions_angstrom": {"B": [[8.81, 7.38, 2.6], [4.68, 1.07, 0.58], [3.11, 8.84, 5.54], [8.29, 10.05, 1.3], [1.58, 8.43, 1.13]], "O": [[7.74, 1.63, 2.94], [0.32, 2.65, 5.34], [5.72, 7.51, 8.53], [4.49, 4.7, 5.23], [7.03, 4.68, 5.55], [1.99, 0.94, 1.84], [3.66, 6.95, 2.56], [4.52, 10.83, 1.38], [9.6, 0.97, 8.06], [9.26, 8.51, 5.65], [6.04, 3.84, 3.26], [8.45, 9.07, 0.37], [7.65, 0.06, 9.51], [1.79, 0.45, 5.01], [0.48, 10.11, 6.83], [8.21, 7.13, 7.66], [9.84, 6.53, 2.87], [7.86, 9.82, 7.43], [1.51, 9.43, 9.09], [2.91, 2.65, 4.92], [4.66, 4.79, 1.31], [6.55, 8.35, 5.91], [7.05, 10.35, 1.83], [3.43, 9.67, 6.56], [2.82, 4.59, 3.2], [4.72, 2.14, 1.69], [8.84, 4.44, 1.66], [3.49, 1.31, 10.79], [6.82, 5.06, 8.58], [8.64, 3.58, 7.32], [5.55, 0.65, 4.2], [8.1, 10.71, 4.58], [1.57, 3.17, 0.56], [5.12, 8.99, 3.06], [0.25, 7.56, 7.67], [5.19, 0.46, 8.33], [10.66, 10.18, 4.31], [1.97, 4.95, 5.86], [9.35, 10.82, 1.7], [1.91, 8.94, 4.87], [0.7, 8.41, 1.96], [1.75, 1.83, 7.36], [5.84, 1.06, 10.88], [10.95, 5.3, 0.65], [9.1, 2.08, 0.71], [6.75, 2.47, 8.82], [8.76, 8.63, 3.12], [10.31, 1.8, 3.1], [1.0, 4.48, 9.44], [7.39, 1.99, 5.55], [8.77, 3.77, 9.93], [2.78, 7.04, 9.01], [9.95, 9.58, 8.9], [0.05, 4.28, 3.11], [3.96, 9.49, 9.37], [6.75, 3.48, 0.62], [3.95, 7.84, 5.1], [2.54, 8.47, 0.25], [1.14, 1.15, 10.09], [7.61, 6.85, 10.23], [5.86, 6.45, 3.86], [5.87, 8.45, 0.57], [9.19, 3.7, 4.7], [2.38, 5.62, 0.65], [7.8, 7.0, 1.75]], "Si": [[7.97, 8.35, 6.61], [8.04, 3.45, 5.78], [10.21, 5.18, 2.08], [6.33, 1.0, 9.36], [1.97, 1.6, 0.4], [1.69, 1.92, 5.75], [9.11, 1.3, 2.15], [4.68, 7.56, 3.68], [7.04, 6.67, 8.71], [5.59, 3.54, 1.73], [7.39, 7.83, 0.41], [8.35, 3.49, 0.47], [10.51, 3.1, 4.04], [5.88, 4.94, 4.45], [3.35, 5.49, 1.94], [7.7, 3.74, 8.66], [0.22, 9.09, 8.1], [7.12, 0.94, 4.3], [9.18, 9.53, 4.39], [2.77, 8.47, 9.67], [5.62, 9.64, 1.65], [2.98, 4.34, 4.81], [1.24, 4.65, 0.0], [0.88, 10.13, 5.27], [8.82, 10.67, 8.46]], "Y": [[3.61, 0.84, 3.29], [5.4, 9.32, 7.51], [10.99, 2.35, 8.77], [1.53, 5.92, 7.76], [2.96, 0.28, 8.74]]}}, "density": {"method": "The volume that VASP's r²SCAN+rVV10 gave after the learned potential's quench.", "known_error": "It was 4% from the measured density (root mean square) in 45 oxide glasses and dense films.", "g_per_cm3": 2.76}, "thermal_conductivity": {"method": "Calculated by the harmonic theory of Allen and Feldman, in r²SCAN+rVV10 without spin, by our plane-wave PAW DFT code. That relaxed the cell's atoms again at its volume, to 0.003 eV/Å, and found its force constants by perturbation theory, at 500 eV and Γ. They were interpolated to 4×4×4 wavevectors, with the long-ranged forces of the Born charges. A mode's diffusivity sums its couplings to the others by the heat flux, and we gave that sum's delta function a Gaussian's standard deviation of 1.5 meV, which is four spacings of the lower half of the modes. The modes have Bose–Einstein statistics, and the structure is frozen at every temperature. Anharmonicity, the long free paths of sound waves, any electrons' heat and a film's interfaces are left out.", "known_error": "It usually reads low, and it failed its check on films. For about 55 bulk oxide glasses at room temperature, it gave a median 0.8 of the measured value, and 0.65 to 1.1 for eight in ten. About a quarter of those were measured as diffusivities, which we multiplied by our own heat capacities. For 19 oxide and nitride films the median was 0.8 too, but that range was 0.5 to 1.6, and it predicted the changes between one laboratory's films no better than assuming none. In–Zn and In–Ga–Zn oxides read 0.45 to 0.75, and no oxide of Hf or Zr could be checked. Other temperatures are nearly unchecked, and the cold values can be much lower still, as Si₃N₄'s was at 100 K.", "at_300_k_w_per_m_k": 0.747, "along_x_y_and_z_at_300_k_w_per_m_k": [0.683, 0.827, 0.73], "by_temperature_w_per_m_k": {"100 K": 0.381, "150 K": 0.52, "200 K": 0.618, "250 K": 0.691, "300 K": 0.747, "400 K": 0.825, "500 K": 0.875, "600 K": 0.909}}, "dielectric_response": {"method": "Perturbation theory in r²SCAN+rVV10 by our DFT code, on a shifted 2×2×2 mesh, with the ions' part from the harmonic modes at Γ. One soft mode can dominate that part in a cell.", "known_error": "These weren't themselves checked against measurements. In 356 oxide cells both constants were a median 2% above those of a method in VASP, whose static constant erred by about 25% against measured oxides. That one was 1.6 to 1.8 times too high for five of nine films with much La or Zr, and only 0.4 to 0.6 of the four highest measured constants, those of Nb₂O₅, SrTa₂O₆, LaLuO₃ and a bismuth borate.", "electronic_dielectric_constant": 2.47, "static_dielectric_constant": 5.87, "mean_born_charges_e": {"B": 2.12, "O": -1.68, "Si": 3.25, "Y": 3.5}}, "notes_on_the_results": {"caution": ["In this cell, as last relaxed in r²SCAN+rVV10 by our DFT code, boron has only two neighbours within 2 Å at 1 of 5 sites. The learned potential's fast quench often leaves such atoms, which a real glass needn't have. In r²SCAN+rVV10, cells with them typically have a harmonic mode at 1,800 to 2,100 cm⁻¹, which cells without them lack."]}, "run_times": ["r²SCAN+rVV10 relaxation, perturbation theory with a field and Allen–Feldman sums in our DFT code (100 atoms): 420 s on 16 vCPUs (AMD EPYC)."]}